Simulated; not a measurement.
{"formula": "ZrO2", "space_group": "P2_1/c", "property": "effective masses", "method": {"name": "r²SCAN without spin–orbit coupling or phonons, as the bare bands' conductivity masses, averaged over each edge's carriers at 300 K", "program": "The DFT code and BoltzTraP2 26.3.1", "known_error": "In our tests against HSE06 with spin–orbit coupling, r²SCAN's mean masses were 8% off for the electrons of 12 semiconductors and 13% off for the holes of nine, which were mostly too light."}, "notes": ["A carrier's mass is the harmonic mean over directions.", "The distance to the next band is the least at one k-point, among the states within 0.1 eV of the edge.", "Coordinates of k are in the reciprocal axes of the conventional cell.", "The remaining notes are on the crystal's structure and ground state.", "The gap in r²SCAN is typically 20 to 30% too narrow, by our tests."], "structure": {"cell": {"a": 5.154, "b": 5.226, "c": 5.332, "beta": 99.41}, "sites": [["Zr", "4e", 0.2239, 0.0422, 0.2903], ["O", "4e", 0.0503, 0.7428, 0.5224], ["O", "4e", 0.4313, 0.1673, 0.6551]], "relaxed_in": "r²SCAN", "starting_structure": "a measured one from the Crystallography Open Database"}, "values": {"electron_mass_mₑ": 1.8, "electron_masses_by_direction_mₑ": {"at 6° from the normal to the bc plane": 1.1, "along b": 1.5, "at 6° from c": 7.3}, "electron_density_of_states_mass_mₑ": 2.9, "effective_density_of_conduction_states_at_300_K_per_cm3": 1.3e+20, "conduction_bottom_at": "zone-boundary point k = (0.5, 0, 0)", "distance_to_the_next_conduction_band_eV": 0.26, "hole_mass_mₑ": 2.5, "hole_masses_by_direction_mₑ": {"along b": 1.5, "at 2° from c": 2.2, "at 2° from the normal to the bc plane": 19}, "hole_density_of_states_mass_mₑ": 4.1, "effective_density_of_valence_states_at_300_K_per_cm3": 2.1e+20, "valence_top_at": "Γ", "distance_to_the_next_valence_band_eV": 0.13}, "ground_state": {"method": "r²SCAN", "program": "dft", "energy_above_hull_meV_per_atom": 0, "magnetic_order": "none"}, "run_times": {"this_property": ["r²SCAN single point with band energies, 2 runs (12 atoms, 72 k-points): 11 s (bands at 1 k-point) and 16 s (bands at 111 k-points) on 4 vCPUs.", "r²SCAN single point with band energies, 4 runs (12 atoms, 72 k-points): from 6 s to 11 s (both of those: bands at 320 k-points) on 16 vCPUs (AMD EPYC), summing to 32 s.", "BoltzTraP2, band interpolation and Boltzmann transport (12 atoms, 4 bands, 623 irreducible k-points): 6 s on 4 vCPUs (Intel Xeon).", "Together these used 11 vCPU-minutes."]}}